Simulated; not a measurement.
{"formula": "Pd2Br6Cl", "space_group": "C2/c", "property": "Bader charges", "method": {"name": "r²SCAN+rVV10, with Bader's analysis of the density", "program": "our DFT code", "known_error": "In our tests on over 100 crystals, our DFT code's and VASP's mean charges of an element differed by 0.01 e in the median, and by about 0.3 e at most, in perchlorates, where our DFT code's match a calculation with all the electrons."}, "notes": ["Sites are numbered by element in the order of the structure's list, and are given only where an element's atoms differ by 0.05 e or more.", "A Bader charge is not an oxidation state: in a salt it's usually smaller, and in an alloy it also counts how the atoms share the space.", "Our own script averages the atoms' charges, and gives any maximum of the density on a bond between two like atoms of a non-metal or metalloid to those atoms.", "The remaining notes are on the crystal's structure and ground state.", "r²SCAN+rVV10 can choose the wrong magnetic order, or give one to a crystal that really has none."], "caution": "The crystal's structure or ground state is in some doubt; see the notes after the results.", "values": {"mean_charges_e": {"Pd": 0.62, "Br": -0.16, "Cl": -0.27}, "charges_of_unlike_sites_e": {"Br1": -0.26, "Br2": -0.16, "Br3": -0.06}, "mean_basin_volumes_Å3": {"Pd": 15.5, "Br": 31.4, "Cl": 28.3}}, "structure": {"cell": {"a": 14.82, "b": 10.729, "c": 6.751, "beta": 112.18}, "sites": [["Pd", "8f", 0.242, 0.0827, 0.4859], ["Br", "8f", 0.133, 0.0717, 0.046], ["Br", "8f", 0.1435, 0.2536, 0.5457], ["Br", "8f", 0.1575, 0.4182, 0.093], ["Cl", "4e", 0, 0.5947, 0.25]], "relaxed_in": "r²SCAN+rVV10", "starting_structure": "a calculated one from the Alexandria database"}, "ground_state": {"method": "r²SCAN+rVV10", "program": "our DFT code", "energy_above_hull_meV_per_atom": 87, "magnetic_order": "antiferromagnetic", "kind_of_order_is_decided_in_this_method": false}, "notes_on_the_results": {"notes": ["The remaining notes are on the crystal's structure and ground state.", "The magnetic order is undecided, since the lowest states are too close to rank with confidence.", "The gap depends on the order: in r²SCAN+rVV10 and on the same k-points, another state, with a net moment of 1.0 μB per formula unit, has a gap that is 0.07 eV narrower.", "In r²SCAN+rVV10, a gap as narrow as this crystal's is often half the real one, or less."]}, "run_times": {"this_property": ["Our DFT code, r²SCAN+rVV10 single point with Bader charges (36 atoms, 48 k-points, spin-polarised): 2.0 min on 16 vCPUs (Intel Xeon)."]}}